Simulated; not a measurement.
{"formula": "Zr2Ti2GeSi", "space_group": "P4mm", "property": "plasma frequency and Fermi velocity", "method": {"name": "r²SCAN", "program": "The DFT code and BoltzTraP2 26.3.1", "known_error": "In our tests on 28 metals, its plasma frequencies missed the measured ones by 13% in the median and were mostly too high, most of all in the magnets Fe and FeSn, at 1.7 and 2.6 times the measured."}, "notes": ["BoltzTraP2 interpolated the bands from 192 irreducible k-points. The sums over the Fermi surface are at 300 K, without spin–orbit coupling. The plasma frequency is Drude's, unscreened. All electrons are taken to have one mean free path λ, which isn't calculated. Correlations that make electrons heavier are left out.", "These are the figures of the magnetic order that is given, and can change much with that order.", "The remaining notes are on the crystal's structure and ground state.", "r²SCAN can give a metal moments that are too large, or that the real one lacks, and can choose the wrong order."], "caution": "The crystal's structure or ground state is in some doubt; see the notes after the results.", "structure": {"cell": {"a": 3.823, "c": 7.384}, "sites": [["Zr", "1a", 0, 0, 0], ["Zr", "1b", 0.5, 0.5, 0.2823], ["Ti", "2c", 0.5, 0, 0.6472], ["Ge", "1a", 0, 0, 0.3857], ["Si", "1b", 0.5, 0.5, 0.9016]], "relaxed_in": "r²SCAN", "starting_structure": "a calculated one from the Open Quantum Materials Database"}, "values": {"plasma_frequency_eV": 3.38, "rms_fermi_velocity_1e5_m_per_s": 3.73, "resistivity_times_mean_free_path_1e-16_ohm_m2": 17.8, "lowest_plasma_frequency_eV": 2.33, "highest_plasma_frequency_eV": 3.8, "resistivity_times_mean_free_path_along_best_axis_1e-16_ohm_m2": 14.6, "resistivity_times_mean_free_path_along_worst_axis_1e-16_ohm_m2": 31.8, "spin_polarisation_of_current_percent": 13}, "ground_state": {"method": "r²SCAN", "program": "dft", "energy_above_hull_meV_per_atom": 16, "magnetic_order": "ferromagnetic", "kind_of_order_is_decided_in_this_method": false}, "notes_on_the_results": {"notes": ["The plasma frequency is 3.80 eV in the ab plane and 2.33 along c, with a root mean square of 3.38.", "The resistivity times λ is 14.6 × 10⁻¹⁶ Ω m² in the ab plane and 31.8 along c, with a harmonic mean of 17.8.", "The mean plasma frequency is 2.54 eV for the majority spin and 2.23 eV for the minority spin, which add in squares. In these sums the two spins have 0.24 and 0.33 states per eV and atom, with root-mean-square velocities of 4.35 and 3.21 × 10⁵ m/s. With one relaxation time, the current's spin polarisation is 13%, in favour of the majority spin.", "The remaining notes are on the crystal's structure and ground state.", "The magnetic order is undecided, since the lowest states are too close to rank with confidence."]}, "run_times": {"this_property": ["r²SCAN single point with band energies (6 atoms, 800 k-points, bands at 75 k-points, spin-polarised): 39 s on 4 vCPUs (AMD EPYC).", "r²SCAN single point with band energies, 2 runs (6 atoms, 800 k-points, spin-polarised): 17 s (bands at 192 k-points) and 17 s (bands at 320 k-points) on 16 vCPUs (AMD EPYC).", "BoltzTraP2, band interpolation and Boltzmann transport, 2 runs (6 atoms, 9 bands): 4 s (75 irreducible k-points) and 4 s (192 irreducible k-points) on 4 vCPUs (AMD EPYC).", "Together these used 12 vCPU-minutes."]}}